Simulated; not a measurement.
{"formula": "La2Ni3PdGa4", "space_group": "P-4m2", "property": "orbital make-up of the electronic states", "method": {"name": "r²SCAN, with Löwdin's projections of the states", "program": "our DFT code", "known_error": "In our tests on 61 crystals, our DFT code and VASP agreed within 0.05 eV on a centre and 1 point on a share nine times in ten, but another choice of orbitals often changes a share by 10 to 60% of itself, and typically moves a centre by 0.1 eV, or by 0.3 for an early metal's d and 0.7 for a metal's p."}, "notes": ["Our DFT code projects the states on free atoms' orbitals, made orthogonal by Löwdin's method, and our own script averages over energy, so counts and shares are approximate.", "A shell's centre is the mean energy of the middle 80% of its filled states, over all its element's atoms, and its marks are the means around their 10% and 90% points. Its count includes its share of the bonds, so a formally empty shell has one too.", "Energies are from the Fermi level, and states are counted down to −12 eV, or −17 for La 5d, Ga 4s and Ga 4p. A shell may have gaps between its marks, so its centre is a mean and needn't be a level. Weight in a distant band can pull a mark far out, and the centre too.", "Densities of states are of both spins, and are converged to about 5%, except beside narrow peaks and in dips. Those at the Fermi level are averaged over about 0.1 eV, so beside a steep edge they take in its tail.", "The rest of the states lies in shells that aren't named, such as most elements' outer s, or in no orbital, as between the atoms. Most metals' empty p shells aren't projected on, so their neighbours' counts and shares take in part of that weight.", "The d shell of La is wide enough to take in part of the neighbours' states, so its weight in the filled states and at the Fermi level can be too high.", "The f shell of La is empty in the free atom, so its count is mixed in from other states, and its weight in the filled states and at the Fermi level depends much on the projection."], "values": {"filled_shells": {"La 5d": {"electrons_per_atom": 2.2, "centre_eV": -2.57, "lower_mark_eV": -6.9, "upper_mark_eV": -0.3}, "La 4f": {"electrons_per_atom": 0.2, "centre_eV": -1.7, "lower_mark_eV": -4.5, "upper_mark_eV": -0.2}, "Ni 3d": {"electrons_per_atom": 8.9, "centre_eV": -1.76, "lower_mark_eV": -2.7, "upper_mark_eV": -0.9}, "Pd 4d": {"electrons_per_atom": 9.2, "centre_eV": -3.61, "lower_mark_eV": -4.8, "upper_mark_eV": -2.1}, "Ga 4s": {"electrons_per_atom": 1.2, "centre_eV": -6.52, "lower_mark_eV": -8.3, "upper_mark_eV": -2.4}, "Ga 4p": {"electrons_per_atom": 2.2, "centre_eV": -2.7, "lower_mark_eV": -6.9, "upper_mark_eV": -0.4}}, "states_at_the_fermi_level_per_eV_per_atom": 0.75, "mean_states_per_eV_per_atom_in_ranges_from_the_fermi_level": {"−1.5 to 0 eV": 0.81, "−0.3 to 0 eV": 0.8, "0 to 0.3 eV": 0.71, "0 to 1.5 eV": 0.51}, "shares_at_the_fermi_level_percent": {"Ga 4p": 35, "Ni 3d": 26, "La 5d": 23, "Pd 4d": 4, "Ga 4s": 3, "La 4f": 2, "the rest": 7}, "states_at_the_fermi_level_per_eV_per_atom_of_its_element": {"La 5d": 0.84, "La 4f": 0.091, "Ni 3d": 0.64, "Pd 4d": 0.32, "Ga 4s": 0.054, "Ga 4p": 0.65}}, "structure": {"cell": {"a": 4.27, "c": 9.803}, "sites": [["La", "2g", 0, 0.5, 0.2528], ["Ni", "1a", 0, 0, 0], ["Ni", "2g", 0, 0.5, 0.6249], ["Pd", "1b", 0.5, 0.5, 0], ["Ga", "1c", 0.5, 0.5, 0.5], ["Ga", "1d", 0, 0, 0.5], ["Ga", "2g", 0, 0.5, 0.8699]], "relaxed_in": "r²SCAN", "starting_structure": "a calculated one from the Alexandria database"}, "ground_state": {"method": "r²SCAN", "program": "our DFT code", "energy_above_hull_meV_per_atom": 20, "magnetic_order": "none"}, "notes_on_the_results": {"notes": ["Within 1.5 eV of the Fermi level the density of states, per eV and atom and averaged over about 0.1 eV, is highest (2.99) at the lower end of that range. Within 1.5 eV of the Fermi level it is lowest (0.35) at +1.25 eV."]}, "run_times": {"this_property": ["Our DFT code, r²SCAN single point with density of states (10 atoms, 256 k-points, 1,575-point k-mesh for the density of states): 26 s on 16 vCPUs (AMD EPYC)."]}}